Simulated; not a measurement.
{"formula": "NaSc(SeO3)2", "space_group": "Pnma", "property": "relaxed structure and ground state", "method": {"name": "LAK", "program": "VASP 6.6.1", "in_general": "The crystal is relaxed with density functional theory in VASP, a plane-wave PAW code, using LAK, a meta-GGA functional, with spin. DFT starts from a learned potential's guess (PET-MAD or PET-OMat) where that lies near the starting structure, and from the starting structure too where the guess goes far. A few collinear magnetic orders are tried wherever a moment survives, and the relaxation keeps the starting symmetry unless such an order lowers it. All this is at 0 K, for perfectly ordered crystals, without zero-point energy, spin–orbit coupling, a Hubbard U or long-range dispersion forces. VASP gives the energies, forces and stresses, and our own optimiser moves the atoms and the cell, with the stress corrected for the finite cutoff."}, "structure": {"cell": {"a": 12.872, "b": 5.505, "c": 8.176}, "sites": [["Na", "4c", 0.1039, 0.25, 0.0128], ["Sc", "4c", 0.4003, 0.25, 0.2002], ["Se", "4c", 0.2088, 0.25, 0.4949], ["Se", "4c", 0.4292, 0.25, 0.7809], ["O", "4c", 0.3363, 0.25, 0.438], ["O", "4c", 0.4751, 0.25, 0.9753], ["O", "8d", 0.0031, 0.5133, 0.1962], ["O", "8d", 0.2112, 0.0078, 0.6248]], "relaxed_in": "LAK", "starting_structure": "a measured one from the Crystallography Open Database", "before_relaxation": {"space_group": "Pnma", "cell": {"a": 12.807, "b": 5.465, "c": 8.141}, "sites": [["Na", "4c", 0.1139, 0.25, 0.0119], ["Sc", "4c", 0.4001, 0.25, 0.1999], ["Se", "4c", 0.2076, 0.25, 0.4948], ["Se", "4c", 0.4312, 0.25, 0.7818], ["O", "4c", 0.3338, 0.25, 0.4359], ["O", "4c", 0.4751, 0.25, 0.9762], ["O", "8d", 0.0029, 0.5123, 0.1993], ["O", "8d", 0.2102, 0.0089, 0.6233]]}}, "values": {"volume_Å3_per_atom": 14.49, "density_g_per_cm3": 3.69, "formation_energy_eV_per_atom": -1.902, "band_gap_eV": 4.4, "least_direct_gap_eV": 4.46, "magnetic_order": "none"}, "measured": ["Measured at 298 K: a = 12.807 Å, b = 5.465 Å and c = 8.141 Å (Song and Ok, Inorganic Chemistry, 2015; COD 4342919). The relaxed volume is 1.7% larger. In the measured cell, the relaxed fractional coordinates put every atom within 0.13 Å of its measured place."], "notes_on_the_results": {"notes": ["Relaxed NaSc(SeO₃)₂: space group Pnma, 40 atoms in the primitive cell, 14.49 Å³ per atom, 3.69 g/cm³", "Neighbours: Na has 8 O (2 at 2.46, 2 at 2.55 and 4 at 2.92 Å) [1 more O at 3.47 Å]. Sc has 6 O (1 at 2.08, 3 at 2.11 and 2 at 2.14 Å) [ScO₆ octahedron, angles 83 to 95°]. Se1 and Se2 have 3 O at 1.70 to 1.71 Å [SeO₃ trigonal pyramid]. O1 has 1 Se at 1.70 Å, 1 Sc at 2.11 Å (Se–O–Sc 129°) and 2 Na at 2.92 Å. O2 has 1 Se at 1.70 Å and 1 Sc at 2.08 Å (Se–O–Sc 132°). O3 has 1 Se at 1.71 Å, 1 Sc at 2.14 Å (Se–O–Sc 132°) and 2 Na at 2.46 and 2.55 Å. O4 has 1 Se at 1.71 Å, 1 Sc at 2.11 Å (Se–O–Sc 134°) and 1 Na at 2.92 Å. The shortest Na–Sc distance is 3.52 Å and Na–Na 3.84 Å.", "Formation energy: −1.902 eV per atom, from bcc Na (space group Im-3m), hcp Sc (space group P6_3/mmc, ferromagnetic in LAK, unlike the real metal), trigonal Se (space group P3_121) and O₂ molecules.", "Magnetism: no moments survive from a start with parallel spins.", "Band gap (LAK): 4.40 eV, indirect, from Γ to the zone-boundary point k = (0, 0, 0.5). The least direct gap is 4.46 eV, at Γ. Here k is in the reciprocal axes of the conventional cell."]}, "run_times": {"this_calculation": ["The learned potential PET-MAD, first guess at the structure, which DFT may not use (40 atoms): 17 s on 4 vCPUs (AMD EPYC).", "VASP, LAK single point (40 atoms, 12 k-points, spin-polarised, light settings): 27 min on 4 vCPUs (AMD EPYC).", "VASP, LAK single point (40 atoms, 36 k-points): 6.8 min on 16 vCPUs (AMD EPYC).", "The learned potential PET-OMat, finite-difference Hessian to precondition DFT's relaxation (40 atoms): 12 s on 4 vCPUs (Intel Xeon).", "VASP, LAK relaxation (40 atoms, 12 k-points, 4 steps): 20 min on 16 vCPUs (AMD EPYC).", "VASP, LAK single point with band energies (40 atoms, 16 k-points, bands at 98 k-points): 40 min on 16 vCPUs (AMD EPYC).", "Together these used 20 vCPU-hours."]}}